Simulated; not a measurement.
{"formula": "SrPtF6", "space_group": "R-3", "property": "orbital make-up of the electronic states", "method": {"name": "r²SCAN, with Löwdin's projections of the states", "program": "our DFT code", "known_error": "In our tests on 61 crystals, our DFT code and VASP agreed within 0.05 eV on a centre and 1 point on a share nine times in ten, but another choice of orbitals often changes a share by 10 to 60% of itself, and typically moves a centre by 0.1 eV, or by 0.3 for an early metal's d and 0.7 for a metal's p."}, "notes": ["Our DFT code projects the states on free atoms' orbitals, made orthogonal by Löwdin's method, and our own script averages over energy, so counts and shares are approximate.", "A shell's centre is the mean energy of the middle 80% of its filled states, over all its element's atoms, and its marks are the means around their 10% and 90% points. Its count includes its share of the bonds, so a formally empty shell has one too.", "What a shell has below the lowest energy that is counted, as in the 2s bands of N, O and F, is left out, so its count can be short.", "Energies are from the valence-band top, and states are counted down to −12 eV. A shell may have gaps between its marks, so its centre is a mean and needn't be a level. Weight in a distant band can pull a mark far out, and the centre too.", "The shares of the highest filled and the lowest empty state are means over any states that are degenerate with them. Those within 0.3 eV can differ, since a flatter band nearby can outweigh that state.", "The rest of the states lies in shells that aren't named, such as most elements' outer s, or in no orbital, as between the atoms. Most metals' empty p shells aren't projected on, so their neighbours' counts and shares take in part of that weight.", "The empty d shell of Sr is projected on for the shares, and not for the counts.", "The d shell of Sr is wide enough to take in part of the neighbours' states, so its weight in the filled states can be too high.", "These states are calculated without spin–orbit coupling, which would split Pt 5d.", "The remaining notes are on the crystal's structure and ground state.", "In our tests on compounds of Rh, Ir, Pd, Pt or Au with oxygen or a halogen, the gap in r²SCAN was typically 30 to 50% narrower than HSE06's, which may itself be too wide.", "With spin–orbit coupling a gap in r²SCAN is usually too narrow, so it needn't be nearer the real one than the gap without."], "caution": "The crystal's structure or ground state is in some doubt; see the notes after the results.", "values": {"filled_shells": {"Pt 5d": {"electrons_per_atom": 7.3, "centre_eV": -3.08, "lower_mark_eV": -6.3, "upper_mark_eV": -0.1}, "F 2p": {"electrons_per_atom": 5.6, "centre_eV": -3.33, "lower_mark_eV": -5.7, "upper_mark_eV": -1.5}}, "shares_within_0.3_eV_of_the_valence_band_top_percent": {"Pt 5d": 55, "F 2p": 43, "Sr 4d": 1, "the rest": 1}, "shares_within_0.3_eV_of_the_conduction_band_bottom_percent": {"Pt 5d": 55, "F 2p": 37, "Sr 4d": 2, "the rest": 6}, "shares_of_the_highest_filled_state_percent": {"Pt 5d": 52, "F 2p": 47, "the rest": 1}, "shares_of_the_lowest_empty_state_percent": {"Pt 5d": 55, "F 2p": 33, "Sr 4d": 5, "the rest": 7}}, "structure": {"cell": {"a": 5.315, "c": 15.408}, "sites": [["Sr", "3a", 0, 0, 0], ["Pt", "3b", 0, 0, 0.5], ["F", "18f", 0.0262, 0.306, 0.4251]], "relaxed_in": "r²SCAN", "starting_structure": "a calculated one, made by putting other elements into a structure from the Materials Project or the Crystallography Open Database and relaxing it with the learned potential PET-OMat"}, "ground_state": {"method": "r²SCAN", "program": "our DFT code", "energy_above_hull_meV_per_atom": 36, "magnetic_order": "none"}, "notes_on_the_results": {"notes": ["The remaining notes are on the crystal's structure and ground state.", "The crystal lies 36 meV per atom above another structure of this formula, one from our own calculations in space group R-3 too but with its atoms arranged differently."]}, "run_times": {"this_property": ["Our DFT code, r²SCAN single point with density of states, 2 runs (8 atoms, 6×6×6 k-mesh, 13×13×13 k-mesh for the density of states): 10 to 11 s each on 16 vCPUs (AMD EPYC).", "Of these, the runs added for the analysis of the shells (methods run: r²SCAN) used 2.7 vCPU-minutes.", "Of these, the runs added for the analysis of the band edges (methods run: r²SCAN) used 2.9 vCPU-minutes.", "A calculation may also rest on runs that weren't added for it."]}}